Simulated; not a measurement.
{"material": "amorphous SiO₂/largely crystalline HfO₂ with an oxide layer of 50% Dy and 50% Sr", "family": "dipole layers between amorphous silica and largely crystalline hafnia", "design": {"dopant": "Dy", "codopant": "Sr", "share": 50}, "added_cations_1e14_per_cm2": {"Dy": 3.63, "Sr": 3.63}, "method": "Learned potentials made this structure. NEP89 quenched the two films, and PET-MAD relaxed them, and then, with every mass set to 25 u, melted the middle of the stack at 5000 K, held it at 3200 K for 4.5 ps, cooled it to 1400 K in 9 ps and then to 100 K, and relaxed it. r²SCAN in our DFT code at 500 eV (PAW, Γ point, dipole correction) then relaxed it for up to 12 steps, towards 0.12 eV/Å. Atoms tagged 0 stayed where the potentials put them, and those tagged 2 moved as one body. The undoped stacks' and crystalline oxides' values were calculated beforehand in our DFT code, with the same PAW files. A threshold shift is the vacuum step of a blank, which is the same stack with a layer of HfO₂, less this stack's. The learned potential is poor for open 4f shells, so it melted Y in place of Dy, and only the DFT relaxation tells the two apart. There Dy is trivalent, with its 4f electrons held in the core, so their levels are left out of the gap.", "check_against_measurements": "This method missed its check: for six elements, differences between mean shifts were 0.32 V off, where 0.25 was allowed and predicting no change gives 0.44. That supports a large change's direction, and not its size. The other quantities are unchecked. Measured with Dy alone, in other stacks: about −0.25 V from a 1 nm cap, of which an unknown share reached the interface (Van Elshocht et al., Journal of Vacuum Science and Technology B 27, 209, 2009). Measured with Sr alone, in other stacks: the most negative of five caps of unknown dose (Kirsch et al., Applied Physics Letters, 2008), whose shifts were 0.25 to 0.6 V in size (Sivasubramani et al., VLSI Symposium 2007).", "limits": "There is no silicon channel, gate metal or fixed charge, and the layer was put at the interface by hand. The potentials have no explicit long-range electrostatics. PET-MAD's energies favour large dipoles more than r²SCAN's do, so it probably exaggerates differences between layers. The slab's free faces can set its gap. The melt's height is fixed by an assumed volume for each oxide, which the added thickness mostly repeats.", "note": "This is one small glass. Its step scatters from glass to glass by 0.6 to 1.2 V, depending on the layer, so only the mean of many is a prediction. A state's shares are as our DFT code divides it among the atoms, and another division would give other shares.", "caution": "Some of these results are doubtful; see the notes after them.", "zero_of_the_shifts": "The blank only adds HfO₂ to HfO₂, which should shift nothing, yet its vacuum step lies 0.26 ± 0.05 V from that of the stack with no layer, for an unknown cause. So the zero of these shifts is unsure by about that much, and those from the blank were mostly more negative than the measured ones.", "threshold_shift_of_all_cells_V": {"mean": -0.905, "standard_error": 0.085, "cells": 127, "mean_from_the_stack_with_no_layer": -0.65}, "r2SCAN": {"vacuum_step_hafnia_less_silica_eV": 0.237, "slab_gap_eV": 3.497, "highest_filled_state_shares": {"Si": 0.0, "O": 0.95, "Hf": 0.04, "Sr": 0.0, "Dy": 0.0}, "lowest_empty_state_shares": {"Si": 0.27, "O": 0.66, "Hf": 0.0, "Sr": 0.06, "Dy": 0.0}, "threshold_shift_V": -2.212, "largest_force_left_eV_per_angstrom": 0.468, "dopants": {"Dy": {"effective_coordination_number": 5.5, "oxygen_bond_angstrom": 2.273, "share_of_its_oxygens_on_Si": 0.5, "share_of_its_oxygens_on_Hf": 0.5}, "Sr": {"effective_coordination_number": 5.3, "oxygen_bond_angstrom": 2.558, "share_of_its_oxygens_on_Si": 0.6, "share_of_its_oxygens_on_Hf": 0.5}}, "Si_O_Si_bridges": 40, "oxygens_on_one_Si": 16, "O_O_bonds": 0}, "structure_from_the_learned_potentials": {"cell_angstrom": [10.5, 10.5, 29.0], "elements": "Si Si O O O Si O Si Si O O Si O O Si O O O O O O Si O O Si Si Si Si O O O Si O O O O Si O Si O O O O O Si O O O Si O O Si O Si O O Si O O O Si O Si O O O O O Si O Si O O O O Hf O Hf O Hf O O Hf O Hf Hf O O Hf O O O Hf O Hf O Hf O O O Hf O Hf O Hf Hf O Hf O O O O O O O O O O O O Hf O O O O Hf Hf O O Hf O O O Hf Hf Hf O Hf O O Hf O O O O Sr O Sr O O O O O O Dy Sr Sr Dy O Dy O Dy", "tags": "011011000100011110110110101111011001110111111100100100111010000011000100212111112222122221121212211111221112212111212121221212121222212221112211111111111111111111", "positions_angstrom": [[5.265, 9.789, 6.147], [7.316, 5.941, 9.171], [5.536, 1.818, 17.024], [4.364, 3.748, 6.551], [8.31, 5.343, 10.336], [4.587, 1.718, 15.745], [2.082, 4.79, 7.202], [4.171, 7.804, 8.16], [0.012, 1.104, 6.874], [3.154, 9.438, 11.883], [4.382, 6.175, 7.879], [0.307, 8.926, 5.882], [2.952, 1.602, 7.356], [7.374, 5.642, 15.124], [0.003, 7.664, 10.764], [5.718, 8.783, 13.284], [7.443, 2.255, 9.995], [5.263, 8.869, 7.524], [8.886, 0.727, 11.56], [9.978, 8.632, 11.982], [6.665, 4.502, 8.672], [3.008, 8.086, 10.982], [1.789, 2.931, 9.081], [0.81, 10.486, 5.985], [3.344, 5.788, 13.123], [8.231, 9.89, 6.119], [8.618, 9.928, 14.827], [8.368, 2.339, 11.382], [0.931, 0.36, 11.774], [9.918, 10.315, 13.876], [0.596, 0.721, 8.372], [5.925, 10.344, 13.559], [9.714, 3.305, 11.038], [3.448, 6.298, 5.511], [4.139, 8.991, 5.22], [6.521, 7.154, 9.856], [1.526, 5.898, 15.449], [3.098, 1.542, 12.566], [2.056, 1.378, 8.69], [1.516, 8.067, 10.375], [9.422, 8.206, 9.672], [7.351, 0.224, 14.235], [7.467, 2.913, 12.551], [4.844, 0.381, 14.755], [9.805, 4.724, 10.221], [8.326, 8.329, 14.708], [1.498, 8.148, 5.091], [10.365, 4.466, 8.678], [10.026, 10.273, 12.267], [6.758, 9.815, 5.46], [2.825, 8.132, 7.302], [6.184, 3.25, 9.557], [8.307, 6.558, 7.971], [2.994, 7.885, 5.694], [4.021, 8.272, 9.703], [2.795, 0.651, 9.941], [2.533, 0.442, 11.566], [8.932, 0.849, 6.51], [0.087, 6.031, 10.915], [9.318, 9.075, 5.193], [3.603, 5.219, 6.772], [0.397, 2.699, 6.763], [4.455, 2.186, 7.158], [5.073, 0.924, 6.321], [5.301, 3.758, 10.765], [3.157, 4.244, 12.816], [5.297, 2.321, 8.557], [10.45, 8.149, 7.3], [1.056, 3.74, 7.872], [3.441, 6.79, 11.809], [9.045, 8.014, 8.13], [8.076, 9.159, 7.552], [2.132, 5.591, 23.849], [5.285, 7.414, 16.619], [9.127, 5.591, 23.846], [8.846, 6.812, 15.938], [7.301, 9.281, 18.411], [5.95, 2.977, 18.624], [9.19, 10.034, 20.165], [0.653, 0.647, 19.761], [9.12, 2.782, 23.905], [2.126, 0.341, 23.855], [0.378, 1.633, 23.483], [0.382, 0.379, 21.9], [0.52, 0.484, 16.414], [9.134, 9.47, 22.386], [9.132, 0.342, 23.857], [0.378, 3.106, 22.097], [3.879, 6.881, 23.482], [0.342, 1.791, 18.05], [9.018, 6.984, 20.111], [5.629, 8.031, 23.909], [7.536, 5.666, 19.599], [5.625, 0.341, 23.842], [4.042, 5.568, 19.73], [7.387, 0.374, 21.899], [2.13, 4.219, 22.378], [9.084, 4.405, 20.243], [2.163, 4.71, 20.124], [2.099, 9.761, 20.283], [5.402, 8.28, 18.38], [10.419, 5.728, 15.341], [9.125, 4.216, 22.38], [7.365, 5.627, 21.899], [0.247, 5.602, 19.762], [7.252, 0.297, 19.763], [7.062, 4.475, 17.879], [5.622, 4.221, 22.382], [2.132, 2.783, 23.906], [0.481, 9.84, 18.296], [2.129, 8.033, 23.908], [2.076, 6.429, 13.962], [0.735, 7.415, 19.112], [7.736, 1.928, 18.781], [7.384, 8.352, 22.097], [1.919, 9.63, 16.113], [5.625, 5.589, 23.86], [8.107, 6.791, 17.826], [3.867, 0.372, 21.894], [10.13, 8.056, 16.852], [5.63, 9.462, 22.378], [5.622, 2.781, 23.906], [4.219, 4.293, 18.098], [3.88, 8.348, 22.089], [5.825, 6.774, 19.635], [3.874, 1.632, 23.475], [3.837, 0.316, 19.789], [3.876, 3.095, 22.081], [5.739, 4.331, 20.258], [7.379, 6.88, 23.484], [0.382, 8.352, 22.087], [0.384, 5.628, 21.894], [7.372, 3.101, 22.087], [1.98, 8.381, 17.833], [0.382, 6.885, 23.477], [2.131, 9.469, 22.38], [3.884, 5.624, 21.898], [9.297, 8.377, 18.652], [5.455, 1.523, 19.914], [3.847, 9.647, 18.118], [7.375, 1.635, 23.478], [9.134, 8.031, 23.909], [0.33, 4.622, 18.055], [9.061, 0.06, 16.239], [2.205, 6.963, 16.45], [9.092, 3.178, 17.012], [4.69, 6.06, 14.007], [6.854, 6.699, 12.96], [0.44, 2.15, 15.339], [3.48, 7.249, 18.865], [2.428, 1.735, 19.51], [5.533, 9.55, 20.258], [3.009, 1.8, 16.17], [4.806, 3.052, 14.812], [2.192, 2.815, 14.292], [3.735, 8.476, 14.888], [6.319, 9.608, 10.217], [2.076, 3.359, 17.843], [2.24, 4.473, 15.756], [5.472, 5.314, 16.035], [5.735, 0.628, 12.158], [5.194, 2.753, 12.588]]}, "structure_after_r2SCAN": {"cell_angstrom": [10.5, 10.5, 29.0], "elements": "Si Si O O O Si O Si Si O O Si O O Si O O O O O O Si O O Si Si Si Si O O O Si O O O O Si O Si O O O O O Si O O O Si O O Si O Si O O Si O O O Si O Si O O O O O Si O Si O O O O Hf O Hf O Hf O O Hf O Hf Hf O O Hf O O O Hf O Hf O Hf O O O Hf O Hf O Hf Hf O Hf O O O O O O O O O O O O Hf O O O O Hf Hf O O Hf O O O Hf Hf Hf O Hf O O Hf O O O O Sr O Sr O O O O O O Dy Sr Sr Dy O Dy O Dy", "tags": "011011000100011110110110101111011001110111111100100100111010000011000100212111112222122221121212211111221112212111212121221212121222212221112211111111111111111111", "positions_angstrom": [[5.265, 9.789, 6.147], [7.346, 5.903, 9.162], [4.833, 1.222, 17.128], [4.364, 3.748, 6.551], [8.335, 5.288, 10.328], [4.397, 1.334, 15.551], [2.082, 4.79, 7.202], [4.171, 7.804, 8.16], [0.012, 1.104, 6.874], [3.048, 9.27, 11.84], [4.382, 6.175, 7.879], [0.307, 8.926, 5.882], [2.952, 1.602, 7.356], [7.475, 5.292, 14.661], [0.089, 7.594, 10.68], [5.775, 8.639, 12.852], [7.518, 2.245, 9.945], [5.263, 8.869, 7.524], [8.979, 0.656, 11.494], [10.236, 8.624, 11.875], [6.665, 4.502, 8.672], [3.024, 7.952, 10.882], [1.794, 2.928, 9.08], [0.81, 10.486, 5.985], [3.396, 5.487, 12.799], [8.231, 9.89, 6.119], [8.589, 9.597, 14.691], [8.423, 2.262, 11.35], [1.012, 0.477, 11.91], [9.927, 10.079, 13.818], [0.596, 0.721, 8.372], [5.944, 10.152, 13.382], [9.765, 3.252, 11.03], [3.448, 6.298, 5.511], [4.139, 8.991, 5.22], [6.543, 7.072, 9.891], [1.607, 5.595, 15.11], [3.294, 1.368, 12.5], [2.056, 1.378, 8.69], [1.585, 7.897, 10.153], [9.432, 8.146, 9.671], [7.351, -0.044, 14.12], [7.541, 2.792, 12.541], [4.831, 0.034, 14.581], [9.832, 4.676, 10.232], [8.291, 8.035, 14.37], [1.498, 8.148, 5.091], [10.365, 4.466, 8.678], [10.117, 10.228, 12.23], [6.758, 9.815, 5.46], [2.825, 8.132, 7.302], [6.232, 3.225, 9.554], [8.307, 6.558, 7.971], [2.994, 7.885, 5.694], [4.081, 8.291, 9.682], [2.77, 0.582, 9.914], [2.593, 0.333, 11.539], [8.932, 0.849, 6.51], [0.108, 5.976, 10.921], [9.318, 9.075, 5.193], [3.603, 5.219, 6.772], [0.397, 2.699, 6.763], [4.455, 2.186, 7.158], [5.073, 0.924, 6.321], [5.441, 3.759, 10.809], [3.069, 3.975, 12.461], [5.297, 2.321, 8.557], [10.45, 8.149, 7.3], [1.056, 3.74, 7.872], [3.51, 6.601, 11.562], [9.045, 8.014, 8.13], [8.076, 9.159, 7.552], [2.26, 5.22, 23.332], [5.377, 7.064, 16.17], [9.256, 5.22, 23.329], [8.935, 6.446, 15.475], [7.392, 8.867, 17.941], [5.947, 2.599, 18.217], [9.303, 9.695, 19.645], [0.797, 0.301, 19.285], [9.249, 2.411, 23.388], [2.254, -0.03, 23.338], [0.507, 1.262, 22.966], [0.511, 0.008, 21.382], [0.563, 0.16, 15.965], [9.262, 9.099, 21.869], [9.26, -0.028, 23.34], [0.506, 2.735, 21.58], [4.008, 6.51, 22.964], [0.447, 1.476, 17.599], [9.11, 6.627, 19.618], [5.757, 7.66, 23.391], [7.648, 5.288, 19.11], [5.753, -0.03, 23.325], [4.142, 5.237, 19.258], [7.515, 0.003, 21.382], [2.258, 3.848, 21.861], [9.198, 4.027, 19.711], [2.259, 4.352, 19.598], [2.277, 9.426, 19.725], [5.503, 7.918, 17.938], [10.524, 5.391, 14.854], [9.253, 3.846, 21.862], [7.494, 5.256, 21.382], [0.346, 5.285, 19.264], [7.362, -0.07, 19.249], [7.074, 4.066, 17.38], [5.751, 3.85, 21.865], [2.26, 2.412, 23.389], [0.582, 9.512, 17.816], [2.258, 7.662, 23.39], [2.21, 6.21, 13.669], [0.819, 7.108, 18.658], [7.678, 1.496, 18.094], [7.512, 7.981, 21.579], [1.992, 9.304, 15.691], [5.753, 5.218, 23.343], [8.238, 6.35, 17.346], [3.996, 0.001, 21.377], [10.182, 7.733, 16.346], [5.758, 9.092, 21.861], [5.75, 2.41, 23.389], [4.307, 4.002, 17.628], [4.009, 7.977, 21.572], [5.943, 6.394, 19.152], [4.003, 1.261, 22.958], [4.013, 0.064, 19.215], [4.005, 2.724, 21.564], [5.852, 3.966, 19.763], [7.507, 6.51, 22.966], [0.511, 7.981, 21.569], [0.512, 5.258, 21.377], [7.5, 2.73, 21.57], [2.118, 8.114, 17.471], [0.51, 6.514, 22.96], [2.259, 9.098, 21.863], [4.012, 5.254, 21.38], [9.399, 8.036, 18.154], [5.653, 1.216, 19.643], [3.963, 9.261, 17.614], [7.503, 1.264, 22.96], [9.263, 7.66, 23.392], [0.432, 4.333, 17.548], [9.068, -0.333, 16.109], [2.275, 6.616, 16.148], [9.15, 2.865, 16.574], [4.805, 5.567, 13.606], [6.852, 6.394, 12.578], [0.206, 1.859, 14.904], [3.586, 6.93, 18.484], [2.538, 1.426, 19.062], [5.64, 9.218, 19.726], [2.766, 1.494, 15.572], [5.082, 2.68, 14.883], [1.87, 2.589, 13.841], [3.801, 8.137, 14.581], [6.361, 9.478, 10.324], [2.157, 3.053, 17.438], [2.293, 4.14, 15.328], [5.631, 4.939, 15.718], [5.816, 0.584, 12.066], [5.255, 2.669, 12.616]]}, "notes_on_the_results": {"known_limit": "Where our DFT code holds a lanthanide's 4f shell in the core, it uses pslibrary's PAW files with an added f projector. That projector was set by agreement with VASP, so a repeat in VASP isn't wholly independent. "}, "run_times": ["melt and quench of 2 cells with the learned potential PET-MAD, 64 runs (162 atoms): 2,756 to 5,917 s each on 4 vCPUs (AMD EPYC, Intel Xeon).", "r²SCAN relaxation in our DFT code, 128 runs (162 atoms): 117 to 657 s each on 16 vCPUs (AMD EPYC, Intel Xeon).", "HSE06 single point in our DFT code, 3 runs (162 atoms): 577 to 1,061 s each on 16 vCPUs (AMD EPYC, Intel Xeon)."]}